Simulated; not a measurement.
{"formula": "AgBiZrS4", "space_group": "Imma", "property": "surface energy and band edges", "of": {"face": "(0 1 0)", "termination": "half a plane of Bi, with S at 0.20 Å beneath it as cut"}, "method": {"name": "r²SCAN on a slab, with HSE06 for the band edges that are marked so", "program": "dft", "known_error": "In our tests on ten faces, ionisation energies were on average 0.4 eV off in HSE06 and 0.8 in r²SCAN, and up to 1.1 and 1.7 too low (MgO), and seven faces' affinities 0.3 and 0.4 eV off on average, and up to 0.9 and 1.2; the surface energy is untested."}, "notes": ["The cut leaves half of one plane on each side, and a face that ends in a whole plane can have very different values.", "The cut breaks 7.0 Bi–S (2.78 to 2.80 Å) and 4.6 Ag–S (2.57 Å) bonds per nm², for the two new faces together.", "The slab is bare and stoichiometric. A learned potential (PET-OMat) chose its cut and starting positions, from which r²SCAN relaxed it, with its middle held. A reconstruction may have been missed.", "The remaining notes are on the crystal's structure and ground state.", "r²SCAN puts Cu's and Ag's filled d levels too high, so such a compound's gap is typically 0.6 to 1.1 eV too narrow, and can close."], "caution": "Some of these results are doubtful; see the notes after them.", "structure": {"cell": {"a": 7.638, "b": 7.91, "c": 11.264}, "sites": [["Ag", "4e", 0, 0.25, 0.6313], ["Bi", "4a", 0, 0, 0], ["Zr", "4c", 0.25, 0.25, 0.25], ["S", "8h", 0, 0.0256, 0.2476], ["S", "8i", 0.2458, 0.25, 0.477]], "relaxed_in": "r²SCAN", "starting_structure": "a calculated one from the Alexandria database", "slab": {"atoms": 70, "thickness_A": 19.8, "surface_cell": {"a": 7.64, "b": 11.26, "gamma": 90.0}}}, "values": {"surface_energy_J_per_m2": 0.36, "ionisation_energy_eV": 5.08, "electron_affinity_eV": 4.16, "ionisation_energy_hse06_eV": 5.3, "electron_affinity_hse06_eV": 3.94, "gap_at_face_eV": 0.92, "tensile_surface_stress_averaged_over_directions_N_per_m": -0.1, "outer_atoms_move_out_from_slab_middle_A": {"Bi": -0.11}}, "ground_state": {"method": "r²SCAN", "program": "dft", "energy_above_hull_meV_per_atom": 0, "magnetic_order": "none"}, "notes_on_the_results": {"notes": ["Relaxing moves Ag atoms by up to 1.7 Å, so the values are of a face that has rearranged, and may no longer end as it was cut.", "The values leave out spin–orbit coupling, which takes the crystal's gap from 0.92 to 0.88 eV, and can move both band edges."]}, "run_times": {"this_property": ["The learned potential PET-OMat, first guess at the structure, which DFT may not use (14 atoms): 10 s on 4 vCPUs (AMD EPYC).", "The learned potential PET-OMat, screening and relaxations of candidate slabs, 3 runs (at most 128 atoms): from 66 s (1 face) to 11 min (12 faces) on 16 vCPUs, summing to 14 min.", "r²SCAN relaxation in a fixed cell, 6 runs (6 k-points, cell with vacuum): from 1.9 min (56 atoms, 6 steps) to 7.4 min (84 atoms, 11 steps) on 16 vCPUs (Intel Xeon), summing to 19 min.", "r²SCAN single point, 12 runs: from 18 s (28 atoms, 30 k-points) to 2.0 min (42 atoms, 49 k-points, cell with vacuum) on 16 vCPUs, summing to 9.8 min.", "r²SCAN single point, 5 runs: from 25 s (14 atoms, 45 k-points) to 1.9 min (42 atoms, 6 k-points, cell with vacuum) on 4 vCPUs (Intel Xeon), summing to 5.0 min.", "r²SCAN single point with band energies, 3 runs (6 k-points, cell with vacuum): from 2.4 min to 7.1 min (both of those: 84 atoms, bands at 17 k-points) on 16 vCPUs (Intel Xeon), summing to 12 min.", "r²SCAN single point with band energies, 2 runs (14 atoms, bands at 1 k-point): 16 s (3×3×3 k-mesh) and 20 s (48 k-points) on 4 vCPUs (Intel Xeon).", "HSE06 single point with band energies (14 atoms, 48 k-points, bands at 1 k-point): 35 s on 16 vCPUs (AMD EPYC).", "HSE06 single point, 3 runs (cell with vacuum): from 91 s to 1.8 min (both of those: 56 atoms, 2 k-points) on 16 vCPUs (Intel Xeon), summing to 5.1 min.", "Together these used 17 vCPU-hours.", "These runs were for 4 cuts of its faces together."]}}